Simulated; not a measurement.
{"formula": "ScPd2Cu2", "space_group": "C2/m", "property": "optical response and colour of a metal", "method": {"name": "r²SCAN", "program": "dft", "known_error": "In our tests on 21 metals, its reflectance near 633 nm missed the measured one by 4 percentage points in the median, but by 19 to 28 in copper, TiN and AuAl₂, and in an earlier test by 38 in VN."}, "notes": ["The spectrum is that of independent particles, without local fields or spin–orbit coupling. The free electrons' damping isn't calculated, but taken as 0.1 eV. The transitions between bands are smeared by 0.1 eV, and their lifetimes, which would smooth peaks and dips, are left out.", "A reflectance is a flat surface's at normal incidence, and the colour is that of its mirror reflection in daylight. They and ε are means over polarisations. The film is free-standing and has that mean ε, and the sunlight is AM1.5G. The sphere is far smaller than the wavelength, and a value for a range is a mean over photon energy. The dip is the lowest clear local minimum from 390 to 750 nm, and its place is only rough.", "r²SCAN puts the filled d bands of Cu too high, so any transitions from them begin too low, in a true metal by some tenths of an eV.", "The lowest plasmon is taken as the first energy at which ε₁ rises through zero with an ε₂ under 2, or under 5 if that zero is sharp. The strongest peak of energy loss can lie far higher. Over 8 eV ε₁ often grazes zero, so the plasmon can be many eV wide, and another zero could have counted. Its energy hasn't been tested against measurement."], "values": {"unscreened_plasma_energy_of_free_electrons_eV": 5.13, "least_unscreened_plasma_energy_over_polarisations_eV": 4.78, "polarisation_of_plasmon_and_onset": "in the direction in which the crystal conducts best", "lowest_plasmon_eV": 9.32, "interband_onset_eV": null, "reflectance_percent": {"450 nm": 50, "550 nm": 50, "633 nm": 49, "650 nm": 50}, "permittivity_at_633_nm": {"ε1": 1.8, "ε2": 17}, "dip_in_reflectance": {"wavelength_nm": 410, "reflectance_percent": 46}, "interband_ε2": {"0.5 eV": 50, "0.75 eV": 35, "1 eV": 23, "1.25 eV": 18, "1.5 eV": 16, "2 eV": 17, "3 eV": 13, "5 eV": 7.2}, "colour_CIELAB": {"L*": 76, "a*": -1, "b*": 1, "C*": 1}, "sunlight_absorbed_by_an_opaque_piece_percent": 42, "daylight_through_a_10_nm_film_percent": 25, "width_of_hyperbolic_range_eV": 0.0, "absorption_of_a_small_sphere_in_water_um2_per_um3": {"400 to 700 nm": 16, "700 to 1350 nm": 7.0}, "mean_interband_ε2_from_800_to_2500_nm": 27}, "structure": {"cell": {"a": 8.485, "b": 3.898, "c": 6.079, "beta": 133.52}, "sites": [["Sc", "2a", 0, 0, 0], ["Pd", "4i", 0.4149, 0, 0.2124], ["Cu", "4i", 0.1886, 0, 0.5944]], "relaxed_in": "r²SCAN", "starting_structure": "a calculated one from the Alexandria database"}, "ground_state": {"method": "r²SCAN", "program": "dft", "energy_above_hull_meV_per_atom": 116, "magnetic_order": "none"}, "notes_on_the_results": {"notes": ["The free electrons' plasma energy is 5.13 eV (5.3 along b, 5.3 perpendicular to the ab plane and 4.8 along a). The plasmon is given for light polarised in the direction in which the crystal conducts best. That polarisation's ε₁ first rises through zero at 1.53 eV, but with an ε₂ of 14 that is too damped to count as a plasmon. The lowest zero that is sharp, or has little loss, is the plasmon at 9.32 eV.", "For light polarised in the direction in which the crystal conducts best, the ε₂ of the transitions between bands is already over 1 at 0.3 eV, the lowest energy that is looked at, so no onset is given. A clear window, in which it stays under 1 just above the plasmon, is looked for only where the plasmon lies under 5 eV.", "At 633 nm, depending on the polarisation, the reflectance runs from 48 to 52%, a contrast of 4 points.", "The absorption of a small sphere of it in water has no strong, clear peak between 0.5 and 5 eV, but rises to 75 μm² per μm³ by 5 eV. The sphere's plasmon needs ε₁ near −3.5 and a small ε₂.", "From 2.40 eV to 3.61 eV, ε₁ is negative for one polarisation and positive for another, and that is the widest of several such stretches. But to count as hyperbolic it has to be larger in size than ε₂ in both, and no such range is 0.05 eV wide. Within that stretch it comes nearest at 3.20 eV, where ε is −3.1 + 15i at 33° from c and 3.3 + 15i at 11° from a."]}, "run_times": {"this_property": ["r²SCAN single point with independent-particle optics (5 atoms, 864 k-points, 432-point k-mesh for the optics, 82 bands, k·p interpolation between the k-points): 97 s on 4 vCPUs (Intel Xeon)."]}}